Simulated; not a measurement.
{"material": "amorphous Al₆₇B₃₃ oxynitride with 38% N", "nominal_atomic_percent": {"Al": 29.64, "B": 14.6, "N": 21.19, "O": 34.57}, "how_its_cells_were_made": "The learned potential PET-MAD-S 1.6 cooled 6 melts of about 100 atoms (starting temperature 3400 to 3900 K) at 93 to 110 K/ps, with its pressure corrected to DFT's, to 45% of their starting temperature, and then to 300 K in a few ps. VASP, in r²SCAN+rVV10 without spin, then relaxed each glass's atoms and volume at 0 K. Springs kept the hot anions from pairing. So fast a quench leaves more disorder than a real glass has, and the composition may really crystallise or unmix.", "caution": "Some of these results are doubtful; see the notes after them.", "cell": "Number 3 of 6. One cell's values scatter about the glass's.", "atoms_in_the_cell": {"Al": 28, "B": 14, "N": 20, "O": 33}, "structure": {"method": "A learned potential's quench, last relaxed in r²SCAN+rVV10 by our DFT code.", "cubic_cell_side_angstrom": 9.981, "positions_angstrom": {"Al": [[8.91, 0.48, 4.26], [2.5, 5.55, 6.29], [4.01, 9.25, 2.59], [5.31, 2.96, 9.16], [7.93, 2.86, 9.45], [3.45, 4.82, 8.76], [4.11, 9.7, 9.43], [4.9, 9.48, 5.64], [1.7, 0.02, 6.56], [0.46, 4.61, 5.12], [6.6, 0.15, 8.13], [3.1, 6.0, 3.9], [6.84, 5.34, 0.89], [1.18, 0.97, 1.72], [8.2, 7.69, 2.44], [2.68, 2.35, 9.8], [8.59, 2.53, 2.58], [8.52, 0.23, 0.38], [0.05, 5.97, 8.16], [4.49, 1.78, 6.81], [1.4, 9.12, 9.63], [1.25, 4.15, 2.23], [0.35, 7.7, 4.64], [4.29, 4.02, 1.9], [9.49, 1.13, 7.52], [5.56, 4.13, 5.95], [5.67, 1.77, 3.8], [8.07, 6.26, 5.66]], "B": [[5.22, 6.86, 2.55], [5.12, 6.52, 5.77], [0.89, 7.15, 1.74], [7.98, 7.47, 9.85], [1.66, 9.9, 3.92], [5.5, 7.42, 8.97], [8.63, 4.81, 3.2], [8.47, 3.82, 6.91], [9.29, 8.81, 8.25], [7.78, 2.24, 5.35], [3.09, 7.13, 8.52], [1.68, 3.01, 7.14], [6.45, 8.93, 3.45], [9.59, 5.57, 0.64]], "N": [[2.06, 6.13, 8.02], [0.74, 5.72, 1.43], [4.18, 5.49, 5.38], [8.38, 9.96, 8.48], [5.35, 9.81, 3.84], [9.19, 5.07, 6.63], [0.86, 9.49, 4.94], [4.35, 6.51, 8.77], [1.79, 3.87, 6.07], [7.51, 1.88, 3.99], [2.45, 0.16, 2.91], [9.05, 7.5, 8.78], [5.53, 8.78, 8.6], [1.5, 6.27, 4.83], [7.38, 3.41, 6.06], [0.59, 9.36, 7.83], [6.35, 7.62, 2.84], [8.4, 1.94, 0.9], [3.93, 3.7, 0.17], [9.78, 3.97, 3.49]], "O": [[8.93, 7.74, 5.66], [1.67, 7.87, 0.96], [5.34, 5.6, 1.92], [1.18, 1.7, 7.03], [7.79, 4.32, 2.21], [2.41, 0.61, 0.1], [7.91, 8.58, 0.82], [8.31, 5.96, 3.88], [9.45, 4.86, 9.49], [3.93, 7.31, 2.95], [6.37, 5.95, 6.08], [5.11, 2.67, 2.47], [2.11, 3.35, 8.42], [8.74, 1.27, 5.87], [4.75, 3.67, 7.54], [2.87, 8.48, 8.74], [4.83, 7.81, 5.8], [6.67, 4.09, 9.68], [8.92, 2.89, 7.91], [0.2, 9.89, 0.71], [8.41, 6.37, 1.01], [9.91, 1.24, 3.03], [4.9, 2.58, 5.24], [0.05, 7.72, 2.78], [1.55, 2.69, 1.29], [7.86, 9.18, 3.55], [6.58, 1.8, 8.83], [5.91, 0.6, 6.56], [6.65, 6.81, 9.63], [4.12, 1.44, 8.59], [4.63, 9.48, 1.06], [2.89, 4.61, 2.84], [3.4, 0.35, 6.18]]}}, "density": {"method": "The volume that VASP's r²SCAN+rVV10 gave after the learned potential's quench.", "known_error": "It was 4% from the measured density (root mean square) in 45 oxide glasses and dense films.", "g_per_cm3": 2.86}, "thermal_conductivity": {"method": "Calculated by the harmonic theory of Allen and Feldman, in r²SCAN+rVV10 without spin, by our plane-wave PAW DFT code. That relaxed the cell's atoms again at its volume, to 0.003 eV/Å, and found its force constants by perturbation theory, at 500 eV and Γ. They were interpolated to 4×4×4 wavevectors, with the long-ranged forces of the Born charges. A mode's diffusivity sums its couplings to the others by the heat flux, and we gave that sum's delta function a Gaussian's standard deviation of 1.8 meV, which is four spacings of the lower half of the modes. The modes have Bose–Einstein statistics, and the structure is frozen at every temperature. Anharmonicity, the long free paths of sound waves, any electrons' heat and a film's interfaces are left out.", "known_error": "It usually reads low, and it failed its check on films. For about 55 bulk oxide glasses at room temperature, it gave a median 0.8 of the measured value, and 0.65 to 1.1 for eight in ten. About a quarter of those were measured as diffusivities, which we multiplied by our own heat capacities. For 19 oxide and nitride films the median was 0.8 too, but that range was 0.5 to 1.6, and it predicted the changes between one laboratory's films no better than assuming none. In–Zn and In–Ga–Zn oxides read 0.45 to 0.75, and no oxide of Hf or Zr could be checked. Other temperatures are nearly unchecked, and the cold values can be much lower still, as Si₃N₄'s was at 100 K.", "cautions": ["Some of these results are doubtful; see the notes after them."], "at_300_k_w_per_m_k": 1.28, "along_x_y_and_z_at_300_k_w_per_m_k": [1.35, 1.38, 1.12], "by_temperature_w_per_m_k": {"100 K": 0.507, "150 K": 0.794, "200 K": 1.01, "250 K": 1.17, "300 K": 1.28, "400 K": 1.43, "500 K": 1.52, "600 K": 1.57}, "notes_on_the_results": {"cautions": ["In this cell, halving or doubling the Gaussian changes the value at 100 K by 12%."]}}, "dielectric_response": {"method": "Perturbation theory in r²SCAN+rVV10 by our DFT code, on a shifted 2×2×2 mesh, with the ions' part from the harmonic modes at Γ. One soft mode can dominate that part in a cell.", "known_error": "These weren't themselves checked against measurements. In 356 oxide cells both constants were a median 2% above those of a method in VASP, whose static constant erred by about 25% against measured oxides. That one was 1.6 to 1.8 times too high for five of nine films with much La or Zr, and only 0.4 to 0.6 of the four highest measured constants, those of Nb₂O₅, SrTa₂O₆, LaLuO₃ and a bismuth borate.", "electronic_dielectric_constant": 3.21, "static_dielectric_constant": 8.01, "mean_born_charges_e": {"Al": 2.77, "B": 2.03, "N": -2.15, "O": -1.91}}, "notes_on_the_results": {"caution": ["In this cell, as last relaxed in r²SCAN+rVV10 by our DFT code, boron has only two neighbours within 2 Å at 1 of 14 sites. The learned potential's fast quench often leaves such atoms, which a real glass needn't have. In r²SCAN+rVV10, cells with them typically have a harmonic mode at 1,800 to 2,100 cm⁻¹, which cells without them lack."]}, "run_times": ["r²SCAN+rVV10 relaxation, perturbation theory with a field and Allen–Feldman sums in our DFT code (95 atoms): 257 s on 16 vCPUs (AMD EPYC)."]}